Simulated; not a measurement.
{"step": "RhCp(CO)2* + O* → Rh(cyclo[CCHCHCHCH])(CO)2* + OH*", "covered_by": "O*, 14 in the cell, or 7.9 a nm²", "abbreviations": {"Cp": "cyclopentadienyl, C5H5"}, "face": "Rh(211)", "about": "Part of a network of reactions for the thermal atomic layer deposition of Rh on itself. The slab was cut from the crystal at rev-vdW-DF2's lattice (a = 3.811 Å), and is 8.4 Å thick, with its lowest 50% of atoms held. It has (111) terraces three atoms wide, between (100) steps. In rev-vdW-DF2's tests of this slab with Cl, CO and an adatom, a finer k-mesh than the energies' moved an energy of adsorption by up to 0.02 eV (1.3%), a wider cell (where the site was the same) by 0.006 eV (0.4%), and more held layers by 0.03 eV (1.7%), where the percentages are of those energies' mean size. The clean slab has no moment in rev-vdW-DF2, but r²SCAN+rVV10 has a magnetic state that is 2 meV an atom lower, which isn't used.", "method": "Plane-wave PAW DFT in our DFT code. rev-vdW-DF2 made the structures and vibrations, from starts that learned potentials proposed, and r²SCAN+rVV10, optB88-vdW and RPBE are single points on those structures. optB88-vdW is close kin to rev-vdW-DF2, so their agreement shows little. RPBE has no dispersion, so it binds large fragments too weakly, to the slab and to each other. A star marks what is adsorbed. Energies are electronic, with no zero-point energy unless they say so. PET-MAD ran with D3 dispersion. The slab is Rh120, with its lowest 60 atoms held, in a cell of 1.78 nm² by 25 Å, with a dipole correction. Its k-mesh is 2×2 shifted for structures and 2×2 shifted for energies, which are extrapolated from a Gaussian smearing of 0.2 eV. Each energy had a search for lower electronic states. rev-vdW-DF2's also tested for a magnet, and the other methods have spin only where it found one. In a bond or a structure the slab's atoms are marked (s) and the layer's (l), and z is from the slab's highest atom under the layer alone. Atoms count as bonded within 1.22 times the sum of their covalent radii plus 0.1 Å, and hollows of different stacking aren't told apart. Wavenumbers are with the slab held still, so by the reduced mass the stretch of a bond to one of its atoms is too low, by up to about half where that atom is much the lighter. The layer is held still too, so the stretch of a heavy atom's bond to one of its light atoms can be several times too low. The layer's copies are spectators, and whatever the equation names is added to them. Every structure has that same count, which stay whole on the slab but are arranged anew, and its energy is taken against the layer alone, as its own search arranged it, which needn't be the lowest way. What is added can squeeze the spectators into the rest of a small cell, which can cost more than on a wide face at this coverage. Only a metal atom that is added, bare or in a complex, may bond to spectators, and not if one of its ligands is their like. Any other bond to one counts as another species, and so as another step. Whether such a layer would form, or last at a process's temperature, isn't tested here. Each reactant and product is at its lowest found, in a cell of its own with the whole layer. But RhCp(CO)2* was sought by landing the free molecule, so a lower form may lie behind a barrier. A path may pass through such a form, and the values still count from the given one.", "the_layer_alone_in_rev-vdW-DF2": {"copies_by_their_bonds": {"O to 3 Rh": 13, "O to 2 Rh": 1}}, "search": "The learned potential PET-MAD began 18 scans and 40 guesses with the bonds half made, tried tops in 64 further arrangements of the spectators, and refined the lowest. A further search put DFT's top on the clean face among the spectators. DFT tried only the lowest few paths, and a lower one may exist. Moves between sites, of the spectators too, are taken to be faster than the step.", "known_errors": ["Against 15 barriers of small molecules on Ru, Rh, Ir and NiAl, derived from measurements (three are those of functionals that match molecular beams, one of them RPBE), the mean absolute error was 0.41 eV (46% of the mean size) in rev-vdW-DF2, 0.50 (55%) in r²SCAN+rVV10, 0.35 (39%) in optB88-vdW and 0.16 (18%) in RPBE. On average rev-vdW-DF2 put the 7 from the gas 0.56 eV (77%) too low, the 5 splittings on the surface 0.29 eV (31%) too low and the 3 recombinations 0.28 eV (22%) too high. In rev-vdW-DF2, 29 differences between them of over 0.2 eV (0.87 on average) were 58% off, and 86% had the right sign. So rev-vdW-DF2 missed our pass mark (0.2 eV and 25%, with differences under 50% off and 85% right in sign). RPBE met it. Trends between faces are barely tested. No measured case had a halogen, a precursor or a large ligand, or was on Mo or a silicide.", "In all 26 whole reactions that were checked against tabulated enthalpies (of metal halides, carbonyls and RuO₄), all four methods put the way from the gaseous precursor to the film too far uphill, by a mean 1.6 to 1.9 eV a molecule (47% to 57% of the mean size). Their spread doesn't show this error, and how it's shared among the steps is unknown.", "That check is of clean faces. Among spectators only two values were checked, water's binding among O on Ru and CO's barrier to burning among O on Rh (with 0.44 of a layer, against the measured 0.5), and the mean absolute error was 0.18 eV (20% of the mean size) in rev-vdW-DF2, 0.33 (37%) in r²SCAN+rVV10, 0.18 (21%) in optB88-vdW and 0.27 (30%) in RPBE. These are too few for a pass.", "A lower arrangement may exist. A fragment that is no step's reactant has seldom had such a start.", "Of 161 random states and tops on covered faces, a search twice as long from another seed found one lower by over 0.1 eV for 29 (18%), by 1.12 eV at most, and only a higher one for 25. It found one for 1 of the 2 that had none.", "In 14 random cases with no spin in the narrower cells, VASP's r²SCAN+rVV10 gave the saddles' heights over their two ends within 0.008 eV of this program's on average (1.0% of their mean size), and 0.04 eV at worst."], "outcome": "The top is a saddle that was converged on DFT's forces, with a negative curvature along its mode. DFT relaxations from its two sides gave the structures before and after it. Those could stop at 0.05 eV/Å, so either may be a shelf and no true minimum.", "top_above_the_reactants_eV": {"covered": {"rev-vdW-DF2": 1.57, "r²SCAN+rVV10": 1.75, "optB88-vdW": 1.69, "RPBE": 1.9, "range": "0.33 eV, 19% of their mean size (0.18 eV without RPBE)"}, "clean": {"rev-vdW-DF2": 1.53, "r²SCAN+rVV10": 1.54, "optB88-vdW": 1.61, "RPBE": 2.03}}, "rise_of_the_top_from_the_clean_face_eV": {"rev-vdW-DF2": 3.58, "r²SCAN+rVV10": 3.57, "optB88-vdW": 3.55, "RPBE": 3.92, "range": "0.37 eV, 10% of their mean size (0.03 eV without RPBE)", "signs": "agree"}, "rates": {"about": "By transition-state theory, at kT/h over the highest in free energy of the top and the two sides, with no tunnelling, diffusion or count of equivalent paths. Where two fragments meet, a constant is per site, and is to be multiplied by both coverages. The adsorbate's atoms vibrate harmonically on a rigid slab, with imaginary modes and those under 50 cm⁻¹ raised to that, which understates the entropy of what is loosely bound. They leave out the layer's own vibrations and the entropy of its arrangements. The products apart have no energy here, so no rise to them is counted.", "°C": [200, 300, 400], "forward": {"rev-vdW-DF2_zero_point_change_to_the_top_eV": -0.16, "rev-vdW-DF2_prefactor_over_the_top_at_300_°C_per_s": "1.1e+13", "log10_rate_constant_per_s": {"rev-vdW-DF2": [-2.0, 0.7, 2.6], "r²SCAN+rVV10": [-4.0, -0.9, 1.2], "optB88-vdW": [-3.3, -0.4, 1.7], "RPBE": [-5.5, -2.2, 0.1], "range": [3.5, 2.9, 2.5], "range_without_RPBE": [2.0, 1.6, 1.4]}}}, "in_rev-vdW-DF2": {"apart": {"RhCp(CO)2*": "Rh to 5 Rh; C to 1 Rh (×7)", "O*": "O to 3 Rh"}, "along_the_path": {"before": {"eV_against_the_top_on_the_structures_mesh": -0.76, "parting_C10–H11_Å": 1.09, "forming_H11–O16_Å": 2.38, "bonded": "Rh to 5 Rh; C to 1 Rh (×5); O to 2 Rh"}, "top": {"eV_against_the_top_on_the_structures_mesh": 0.0, "parting_C10–H11_Å": 1.43, "forming_H11–O16_Å": 1.25, "bonded": "Rh to 5 Rh; C to 1 Rh (×5); O to 2 Rh"}, "after": {"eV_against_the_top_on_the_structures_mesh": -0.81, "parting_C10–H11_Å": 3.6, "forming_H11–O16_Å": 0.98, "bonded": "Rh to 5 Rh; C to 1 Rh (×6); O to 2 Rh"}}, "at_the_top": {"bonds_to_the_slab_Å": {"Rh1–Rh(s)": [2.57, 2.65, 2.66, 2.67, 2.69], "C4–Rh(s)": [2.39], "C6–Rh(s)": [2.12], "C10–Rh(s)": [2.13], "C12–Rh(s)": [2.08], "C14–Rh(s)": [2.03], "O16–Rh(s)": [1.98, 2.03]}, "own_bonds_Å": {"Rh1–C2": 2.1, "C2–C4": 1.46, "C4–C6": 1.47, "C6–C8": 1.46, "C2–C10": 1.49, "C8–C10": 1.43, "Rh1–C12": 1.97, "C12–O13": 1.17, "Rh1–C14": 2.0, "C14–O15": 1.17, "H11–O16": 1.25}, "bader_charge_e": -0.7, "bader_charges_e": {"Rh1": 0.31, "C2": -0.1, "C4": -0.1, "C6": -0.09, "C8": -0.07, "C10": -0.24, "C12": 0.86, "O13": -1.06, "C14": 0.88, "O15": -1.06, "O16": -0.79}, "work_function_eV": {"the_layer_alone": 5.82, "with_it": 5.84}, "wavenumbers_cm-1": "1519i 53 79 95 124 136 148 172 190 197 219 226 251 295 341 348 378 395 411 415 436 487 521 585 602 754 756 773 797 838 887 944 963 995 1026 1115 1155 1211 1250 1275 1316 1337 1829 1866 2992 3016 3065 3081", "to_the_nearest_spectators_Å": ["O16–O(l) 2.80", "O16–O(l) 2.86", "C14–O(l) 2.90"], "structure_Å": "Rh1 0.00 0.00 0.54; C2 0.70 -1.61 1.69; H3 1.06 -1.02 2.54; C4 -0.58 -2.31 1.84; H5 -1.30 -2.02 2.61; C6 -0.33 -3.73 1.54; H7 -0.73 -4.49 2.22; C8 1.04 -3.81 1.05; H9 1.56 -4.77 0.96; C10 1.67 -2.53 1.03; H11 3.03 -2.24 1.31; C12 1.62 0.97 1.08; O13 2.10 1.47 2.03; C14 -1.08 1.37 1.51; O15 -1.04 2.09 2.44; O16 4.24 -1.90 1.33; Rh(s) -0.40 1.29 -1.79; Rh(s) 0.12 -1.35 -1.77; Rh(s) 2.07 0.49 -0.90; Rh(s) -2.38 1.02 0.00; Rh(s) -1.88 -1.78 -0.10; Rh(s) -1.44 -4.28 -0.17; Rh(s) 2.44 -2.18 -0.93; Rh(s) 4.40 -0.52 -0.14; Rh(s) 4.87 -3.05 -0.15; O(l) 4.06 -4.62 0.69; O(l) 4.75 0.89 1.05; O(l) -3.74 2.28 0.78"}}, "notes": ["Some of the clean face's values are from a cell of another width."], "doubts": ["Some of these results are doubtful; see the notes after them."], "notes_on_the_results": {"doubts": ["RhCp(CO)2* has a ring that lies on the surface, and holds its Rh by only one carbon, so it's well on the way to splitting.", "RhCp(CO)2* on the clean face is 0.55 eV higher in rev-vdW-DF2 in the lowest pose found with no bond past the usual limit.", "On PET-MAD 20 of 112 starts of RhCp(CO)2* on the clean face broke up, so it may split as it lands. Its state is only the lowest that stayed whole."]}, "run_times": ["a search for a fragment's layers with the learned potential PET-MAD (160 atoms): 5,590 s on 16 vCPUs (Intel Xeon).", "anneals by molecular dynamics, and relaxations with a learned potential, and not DFT (134 atoms): 45 s on one shared H100.", "relaxations with a learned potential, and not DFT (134 atoms): 1 s on one shared H100.", "rev-vdW-DF2 relaxation of a slab in our DFT code, 5 runs (134 atoms): 206 to 1,100 s each on 16 vCPUs (AMD EPYC, Intel Xeon).", "rev-vdW-DF2 single point on a slab in our DFT code, with a search for lower electronic states, 4 runs (134 to 150 atoms): 62 to 1,194 s each on 16 vCPUs (AMD EPYC, Intel Xeon).", "a search for a fragment's poses with the learned potential PET-MAD (135 atoms): 2,460 s on 16 vCPUs (AMD EPYC).", "a search for a step's saddles with the learned potential PET-MAD, 3 runs (136 to 150 atoms): 679 to 3,348 s each on 16 vCPUs (AMD EPYC, Intel Xeon).", "a search for a fragment's poses among spectators with the learned potential PET-MAD (149 atoms): 2,529 s on 16 vCPUs (Intel Xeon).", "rev-vdW-DF2 search for a saddle and its ends in our DFT code, with the learned potential PET-MAD choosing the steps, 2 runs (150 atoms): 2,295 to 3,308 s each on 16 vCPUs (AMD EPYC, Intel Xeon).", "r²SCAN+rVV10 single point on a slab in our DFT code, with a search for lower electronic states, 2 runs (134 to 150 atoms): 467 to 736 s each on 16 vCPUs (Intel Xeon).", "optB88-vdW single point on a slab in our DFT code, with a search for lower electronic states, 2 runs (134 to 150 atoms): 95 to 105 s each on 16 vCPUs (AMD EPYC).", "RPBE single point on a slab in our DFT code, with a search for lower electronic states, 2 runs (134 to 150 atoms): 88 to 96 s each on 16 vCPUs (AMD EPYC).", "rev-vdW-DF2 force constants of an adsorbate by finite differences in our DFT code, 3 runs (150 atoms): 1,455 to 4,019 s each on 16 vCPUs (AMD EPYC, Intel Xeon)."]}